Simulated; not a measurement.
{"formula": "K3Co2F7", "space_group": "C2", "property": "electric field gradients and quadrupole couplings", "method": {"name": "r²SCAN+U (U = 2.3 eV on Co)", "program": "dft", "known_error": "In our tests on 74 crystals, none a known magnet or with a U, 83 quadrupole couplings lay typically 10% from the measured ones, but small ones can be far off, and in four salts with nearly degenerate d orbitals Fe's Mössbauer splittings were mostly 1.6 to 3 times too large."}, "notes": ["The gradients are for atoms at rest. Vzz is the tensor's principal value of largest size. A coupling is the size of eQVzz/h, for the isotope's tabulated quadrupole moment Q (Stone, IAEA, INDC(NDS)-0833, 2021). A site's number counts its element's sites in the structure's order.", "The gradients are those of the magnetic state, whose order, uneven filling of the orbitals or slight distortion can give a site a gradient or an asymmetry that the structure's symmetry forbids. Where it makes a site's atoms differ, the largest is given. An NQR line leaves out the hyperfine field of that order, which would split it.", "The remaining notes are on the crystal's structure and ground state.", "In our tests on five chlorides and bromides, the gap in r²SCAN with a U was up to 1.5 eV too narrow. We have tested no fluoride, whose gap may be several eV too narrow.", "r²SCAN+U can choose the wrong magnetic order, or give one to a crystal that really has none.", "With a U, an order of the d orbitals can distort a crystal far more than it really does."], "caution": "The crystal's structure or ground state is in some doubt; see the notes after the results.", "structure": {"cell": {"a": 21.519, "b": 4.065, "c": 4.065, "beta": 100.87}, "sites": [["K", "2a", 0, 0, 0], ["K", "4c", 0.1844, 0.0068, 0.1819], ["Co", "4c", 0.0967, 0.5039, 0.5972], ["F", "2b", 0, 0.5075, 0.5], ["F", "4c", 0.0951, 0.0037, 0.5958], ["F", "4c", 0.0951, 0.5034, 0.096], ["F", "4c", 0.1923, 0.5004, 0.6957]], "relaxed_in": "r²SCAN+U (U = 2.3 eV on Co)", "starting_structure": "a calculated one from the Materials Project"}, "values": {"sites": {"K1": {"Vzz_1e21_V_per_m2": 0.23, "asymmetry": 0.04, "isotope": "39K", "quadrupole_coupling_size_MHz": 0.332, "highest_NQR_line_MHz": 0.166}, "K2": {"Vzz_1e21_V_per_m2": -1.06, "asymmetry": 0.06, "isotope": "39K", "quadrupole_coupling_size_MHz": 1.54, "highest_NQR_line_MHz": 0.771}, "Co": {"Vzz_1e21_V_per_m2": 9.79, "asymmetry": 0.23, "Vzz_axis": "at 54° to its shortest bond (to F)", "isotope": "59Co", "quadrupole_coupling_size_MHz": 99.4, "highest_NQR_line_MHz": 21.2}, "F1": {"Vzz_1e21_V_per_m2": 8.76, "asymmetry": 0.0}, "F2": {"Vzz_1e21_V_per_m2": 8.65, "asymmetry": 0.16}, "F3": {"Vzz_1e21_V_per_m2": 8.65, "asymmetry": 0.17}, "F4": {"Vzz_1e21_V_per_m2": 4.56, "asymmetry": 0.21}}}, "ground_state": {"method": "r²SCAN+U", "program": "dft", "energy_above_hull_meV_per_atom": 0, "magnetic_order": "antiferromagnetic"}, "notes_on_the_results": {"notes": ["By Löwdin's projections, Co's d orbitals hold 7.20 electrons, and dxy + dx²−y² − (dxz + dyz)/2 − dz² is +0.37, with z along the axis of Vzz. These counts move charge from anions to cations, so they compare only between sites with like neighbours, and to about 0.03 electron. A positive imbalance makes Vzz more positive, but uneven p orbitals, which aren't counted, often outweigh it.", "The remaining notes are on the crystal's structure and ground state.", "The crystal's structure is within 0.1 Å of space group I4/mmm.", "The crystal's relaxation began in space group I4/mmm with 12 atoms in the primitive cell, and didn't keep that symmetry.", "The electrons with a U may settle in several states, and this is the lowest that a search found in this cell."]}, "run_times": {"this_property": ["r²SCAN+U single point with electric field gradients (24 atoms, 120 k-points, spin-polarised): 2.6 min on 16 vCPUs (AMD EPYC).", "r²SCAN+U single point (24 atoms, 120 k-points, spin-polarised): 2.8 min on 16 vCPUs (AMD EPYC).", "Together these used 86 vCPU-minutes."]}}